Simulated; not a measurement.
{"formula": "CsRb2CaBr5", "space_group": "Immm", "property": "electric field gradients and quadrupole couplings", "method": {"name": "r²SCAN+rVV10", "program": "dft", "known_error": "In our tests on 74 crystals, 83 quadrupole couplings of various elements lay typically 10% from the measured ones, and within 25% four times in five, though small ones can be far off."}, "notes": ["The gradients are for atoms at rest. Vzz is the tensor's principal value of largest size. A coupling is the size of eQVzz/h, for the isotope's tabulated quadrupole moment Q (Stone, IAEA, INDC(NDS)-0833, 2021). A site's number counts its element's sites in the structure's order.", "The remaining notes are on the crystal's structure and ground state.", "The gap of a halide in r²SCAN+rVV10 is typically 25 to 35% too narrow, by our tests."], "caution": "Some of these results are doubtful; see the notes after them.", "values": {"sites": {"Cs": {"Vzz_1e21_V_per_m2": 3.4, "asymmetry": 0.73, "isotope": "133Cs", "quadrupole_coupling_size_MHz": 0.282, "highest_NQR_line_MHz": 0.057}, "Rb": {"Vzz_1e21_V_per_m2": -2.71, "asymmetry": 0.16, "isotope": "87Rb", "quadrupole_coupling_size_MHz": 8.74, "highest_NQR_line_MHz": 4.39}, "Ca": {"Vzz_1e21_V_per_m2": 0.56, "asymmetry": 0.61, "isotope": "43Ca", "quadrupole_coupling_size_MHz": 0.557, "highest_NQR_line_MHz": 0.115}, "Br1": {"Vzz_1e21_V_per_m2": 5.17, "asymmetry": 0.25, "Vzz_axis": "along a (towards a neighbouring Ca)", "isotope": "79Br", "quadrupole_coupling_size_MHz": 38.6, "highest_NQR_line_MHz": 19.5}, "Br2": {"Vzz_1e21_V_per_m2": -3.78, "asymmetry": 0.82, "Vzz_axis": "at 74° to its shortest bond (to Ca)", "isotope": "79Br", "quadrupole_coupling_size_MHz": 28.2, "highest_NQR_line_MHz": 15.6}}}, "structure": {"cell": {"a": 5.492, "b": 7.955, "c": 16.292}, "sites": [["Cs", "2a", 0, 0, 0], ["Rb", "4j", 0.5, 0, 0.2938], ["Ca", "2c", 0.5, 0.5, 0], ["Br", "2d", 0.5, 0, 0.5], ["Br", "8l", 0, 0.2492, 0.372]], "relaxed_in": "r²SCAN+rVV10", "starting_structure": "a calculated one from the Alexandria database"}, "ground_state": {"method": "r²SCAN+rVV10", "program": "dft", "energy_above_hull_meV_per_atom": 27, "magnetic_order": "none"}, "notes_on_the_results": {"notes": ["By Löwdin's projections, Br1's p orbital along the axis of Vzz holds 1.79 electrons, and the two across it 1.87 each on average; Br2's p orbital along the axis of Vzz holds 1.89 electrons, and the two across it 1.87 each on average. These counts move charge from anions to cations, so they compare only between sites with like neighbours, and to about 0.03 electron. In our tests an imbalance of under 0.2 electron followed the gradient poorly.", "Where the asymmetry is near 1, Vzz's sign and axis say little."]}, "run_times": {"this_property": ["r²SCAN+rVV10 single point with electric field gradients (9 atoms, 120 k-points): 32 s on 4 vCPUs (Intel Xeon).", "r²SCAN+rVV10 single point (9 atoms, 120 k-points): 37 s on 4 vCPUs (Intel Xeon).", "Together these used 4.6 vCPU-minutes."]}}